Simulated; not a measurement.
{"formula": "KNa2BiCl6", "space_group": "R3", "property": "effective masses", "method": {"name": "r²SCAN+rVV10 without spin–orbit coupling or phonons, as the bare bands' conductivity masses, averaged over each edge's carriers at 300 K", "program": "The DFT code and BoltzTraP2 26.3.1"}, "notes": ["A carrier's mass is the harmonic mean over directions.", "The distance to the next band is the least at one k-point, among the states within 0.1 eV of the edge.", "Spin–orbit coupling on its heavy atoms can change the masses markedly.", "Coordinates of k are in the reciprocal axes of the conventional cell.", "The remaining notes are on the crystal's structure and ground state.", "Without spin–orbit coupling, the gap in r²SCAN+rVV10 of a compound of Pb, Bi or Po can be far wider than the real one, as it is in PbTe and Bi₂Te₃.", "With spin–orbit coupling a gap in r²SCAN+rVV10 is usually too narrow, so it needn't be nearer the real one than the gap without."], "caution": "Some of these results are doubtful; see the notes after them.", "values": {"electron_mass_mₑ": 1.6, "electron_masses_by_direction_mₑ": {"in the ab plane": 1.4, "along c": 2.3}, "electron_density_of_states_mass_mₑ": 1.5, "effective_density_of_conduction_states_at_300_K_per_cm3": 4.6e+19, "conduction_bottom_at": "zone-boundary point k = (0, 0, 1.5)", "distance_to_the_next_conduction_band_eV": 0.34, "hole_mass_mₑ": 12, "hole_masses_by_direction_mₑ": {"in the ab plane": 10, "along c": 17}, "hole_density_of_states_mass_mₑ": 16, "effective_density_of_valence_states_at_300_K_per_cm3": 1.6e+21, "valence_top_at": "near k = (0.33, −0.22, 0.06)", "distance_to_the_next_valence_band_eV": 0.54}, "structure": {"cell": {"a": 7.135, "c": 19.035}, "sites": [["K", "3a", 0, 0, 0], ["Na", "3a", 0, 0, 0.2017], ["Na", "3a", 0, 0, 0.7163], ["Bi", "3a", 0, 0, 0.5183], ["Cl", "9b", 0.0137, 0.3467, 0.7827], ["Cl", "9b", 0.0755, 0.718, 0.2772]], "relaxed_in": "r²SCAN+rVV10", "starting_structure": "a calculated one from the Alexandria database"}, "ground_state": {"method": "r²SCAN+rVV10", "program": "dft", "energy_above_hull_meV_per_atom": 23, "magnetic_order": "none"}, "notes_on_the_results": {"on_the_method": {"known_error": "We have no test on bands as narrow as its holes', whose masses depend strongly on the functional, and whose real carriers often hop as small polarons."}}, "run_times": {"this_property": ["r²SCAN+rVV10 single point with band energies, 3 runs (10 atoms, 50 k-points): from 5 s (bands at 1 k-point) to 12 s (bands at 38 k-points) on 4 vCPUs (AMD EPYC), summing to 27 s.", "r²SCAN+rVV10 single point with band energies, 3 runs (10 atoms, 50 k-points): from 8 s (bands at 238 k-points) to 74 s (bands at 320 k-points) on 16 vCPUs, summing to 1.8 min.", "BoltzTraP2, band interpolation and Boltzmann transport (10 atoms, 4 bands, 276 irreducible k-points): 5 s on 4 vCPUs (AMD EPYC).", "Together these used 30 vCPU-minutes."]}}